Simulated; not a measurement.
{"formula": "Hf3TiN4", "space_group": "Pm-3m", "property": "band gap", "method": {"name": "HSE06, without phonons or spin–orbit coupling", "program": "dft", "known_error": "In our tests HSE06 left no gap in two magnets that are measured to have one of about 1 eV or more."}, "notes": ["The calculation keeps the crystal's symmetry, so it could miss a gap that needs orbitals or charges to order, or atoms to pair."], "caution": "The crystal's structure or ground state is in some doubt; see the notes after the results.", "structure": {"cell": {"a": 4.469}, "sites": [["Hf", "3c", 0, 0.5, 0.5], ["Ti", "1a", 0, 0, 0], ["N", "1b", 0.5, 0.5, 0.5], ["N", "3d", 0.5, 0, 0]], "relaxed_in": "r²SCAN", "starting_structure": "an ordered model of a disordered alloy, made by putting other elements into a structure from the Materials Project or the Crystallography Open Database and relaxing it with the learned potential PET-OMat"}, "values": {"band_gap_eV": 0.0, "sizes_of_the_largest_moments_within_atomic_spheres_μB": {"Ti": 0.68}}, "ground_state": {"method": "r²SCAN", "program": "dft", "energy_above_hull_meV_per_atom": 42, "band_gap_eV": 0.0, "band_gap_with_spin_orbit_eV": 0.0, "magnetic_order": "antiferromagnetic"}, "notes_on_the_results": {"notes": ["The remaining notes are on the crystal's structure and ground state.", "Only some starts reach its moments, and DFT often gives such a metal moments that the real one lacks, so this one's may not be real.", "Relaxing the crystal in its magnetic order failed or led to another order, so its structure is not its own minimum."]}, "run_times": {"this_property": ["HSE06 single point with band energies, 2 runs (16 atoms, 108 k-points, bands at 7 k-points, spin-polarised): 8.3 to 17 min each on 16 vCPUs (AMD EPYC).", "PBEsol+U single point, 2 runs (16 atoms, 16 k-points, spin-polarised): 9 to 10 s each on 4 vCPUs (AMD EPYC).", "PBEsol+U search for the lowest filling of the orbitals (16 atoms, 16 k-points, spin-polarised, light settings): 56 s on 4 vCPUs (AMD EPYC).", "Together these used 6.9 vCPU-hours."]}}